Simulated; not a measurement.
{"film": "amorphous In–Ga–Zn oxide (In:Ga:Zn = 2:1:2)", "defect": "one added H", "series": "Added H atoms in amorphous In–Ga–Zn oxide (In:Ga:Zn = 2:1:2), from site to site", "method": "Plane-wave PAW DFT in our DFT code, at the one k-point (¼, ¼, ¼) and at the film's own fixed lattice. r²SCAN found the structures, with the middle of a smooth cutoff at 330 eV in the searches and then at 540 eV. HSE06, DD-PBE0 and HISS are single points at those structures, at 510 eV. DD-PBE0 has 1/ε∞ = 0.265 of exact exchange, by the film's calculated ε∞, and HISS is a double range-separated hybrid. An even number of electrons was relaxed without spin, and then tested for a lower magnetic state in r²SCAN, but in the hybrids only at saddles with a narrow gap. \"HSE06, relaxed\" is no single point, but has each structure converged again in HSE06. At each charge DFT relaxed starting structures about the site, and for a full shell that stayed there a learned potential proposed more. The lowest form at the site was taken, which needn't be the lowest in the cell. Where hops were searched, it then settled, step by step, into any lower minimum that it reaches with its electrons kept, either over less than 0.2 eV or, if that minimum is no hop away, by a way no higher than its lowest hop. Values are for the settled form unless they say otherwise. H was searched throughout one sphere, of radius 3.5 Å about an O, so its forms lie at different places. At +1 it's a hydroxyl. At −1 it was searched as H⁻ on metal, and separately as a hydroxyl beside two electrons that metals trap within 4.2 Å of the H, and a level takes the lower of those in each method unless it says otherwise. That second search mostly began by drawing two metals together as the O between them made way. It had no learned potential, hops or settling, so how fast its form arises is unknown, and charge 0 wasn't started from it. A hop moves an O or H by over 1.5 Å to another site, or changes what an H is bonded to. It keeps any trapped electrons at every minimum and saddle on its way, and in r²SCAN has a barrier back of at least 0.15 eV. Its barrier is r²SCAN's highest saddle over the start, with no zero-point energy or correction for images. Where it has several, those within 0.1 eV of that one were tested too, and some lower ones, as where its prefactor is large. Its rate adds the waiting time over any of them that lengthens the wait by a quarter or more in some method. An untested one may still be the slowest. A rate is along that one way, and counts no time in any minimum but the start. A hop's end may fall further. A single hop may be undone, so these aren't the activation energies of diffusion. Climbing-image nudged elastic bands (NEBs) ran towards the likeliest neighbouring minima. A saddle was sought at each hump, and any that converged was relaxed down both sides, until saddles, or NEBs with no hump, joined the two ends, or a few rounds had run. The lowest hops found are given, with each sort of end in turn. Rates are from harmonic transition-state theory with quantum modes and no thermal expansion, times Skodje and Truhlar's tunnelling factor for a parabolic barrier. A prefactor is one saddle's rate divided by exp(−barrier/kT), so it includes the zero-point energy, which the barrier leaves out. Every method's rate has r²SCAN's prefactor, in which any other mode within 15 cm⁻¹ of zero counts as 15. The modes are the whole cell's, at the lower cutoff. Structures and charges are r²SCAN's. In, Ga and Zn count as bonded to O within 2.65, 2.35 and 2.5 Å, and to H within 2.45, 2.2 and 2.25. A bond to O is broken or made if it passes that by 0.15 Å on both sides. Coordinates are in Å from the O, the vacant site, the H or the middle of two H.", "film's_making": "The film is modelled by 7 cubic, periodic and stoichiometric cells of 161 atoms, with no surface and no hydrogen of their own. A learned potential cooled each from a melt, at 10 K/ps from 1,900 to 700 K, at no pressure. 1 more of this film's cells was dropped for beginning to crystallise. r²SCAN relaxed the cells to zero pressure, though a cube keeps a shear stress of about 1 GPa, and aged them: it put a vacancy (neutral, and +2) or a proton at each O, or a hydride beside each metal atom, relaxed, undid that and relaxed again, and kept any form that was over 0.04 eV lower with no O–O or metal–metal bond. A wider search can still find lower ones. A sputtered or ALD film isn't made so, and its structure may differ.", "known_errors": "At 34 sites r²SCAN's search was repeated with twice the effort and another seed. Of their 50 lowest barriers, 37 stayed within 0.05 eV. The rest moved by a median of 24%, and three several-fold, mostly as the defect began in another form. At the full cutoff and with opposite finite differences, 12 hops' r²SCAN prefactors moved by 0.08 of a decade (root mean square; 20%), but the harmonic approximation itself wasn't tested. Converged again in cells eight times as large, in r²SCAN at the lower cutoff, 61 barriers moved by 0.10 eV (root mean square; 12% of their mean), and most where the defect rearranges the film widely. Nine more had saddles whose filled level lay over r²SCAN's conduction edge or within 0.3 eV of it, and at least four of those ionised. Even with their electrons kept at the defect, the nine fell by 25% on average (17% in HSE06 at those structures), and two by over 75%. At the same structures, 31 r²SCAN barriers differed in VASP by 0.05 eV (root mean square; 6%). Against the RPA at the same structures, 36 barriers of defects with H were on average 12% lower in r²SCAN, and 7 to 8% in HSE06 and DD-PBE0, while HISS's scattered by 12%. For 24 of bare vacancies, the root mean square difference was 5% in HSE06 and DD-PBE0, 10% in r²SCAN and 14% in HISS. ", "lab_check": "We found no measurement of single hops in a film, or of H⁻'s, so only H⁺'s long-range diffusion was tested. For H⁺ in crystalline In₂O₃, HSE06's diffusivity at 450 °C was 6 times the measured one, within our bar of 30 times, but its activation energy was 44% (0.21 eV) too high, which misses our bar of 25%. In amorphous InGaZnO₄, HSE06's diffusivity (a geometric mean of eight cells) was off from four measured ones by a factor of 12 (from the logarithms' root mean square), within the bar of 30, being about 12 times too low at 100 °C and 19 times too high at 400. Its activation energy was 54% (0.44 eV) over the slope through those four, which misses the bar of 25%, and the other methods' were 46 to 68% over. The search was widened after the first comparison, in which HSE06 had a factor of 14 and 61%. The four are from one study, by way of a later paper's figure, of films rich in H whose ratio we took to be 1:1:1, and don't lie on one line: deuterium's slope up to 200 °C is 0.89 eV, and H's from 300 °C is 1.29. In crystalline ZnO, where we set no bar as measured slopes disagree, HSE06's diffusivity at 300 °C was about 85 times two measured ones, which traps may lower. Models of films' anneals and transistors' drift that were built on like calculations have missed their tests against measurements.", "cell": {"atoms": "In28 Ga14 Zn28 O91", "side_Å": 12.62, "film's_density_g/cm³": 6.03}, "site": "cell 3, site 115, an O that was chosen at random, apart from its cell's others", "charges": [{"charge": "+1", "start": {"hydrogen_is": "a hydroxyl", "hydrogen": [{"nearest_O_Å": 0.969, "next_O_Å": 2.67, "between_those_O_Å": 2.86, "nearest_O's_metals": "In at 2.16 Å (6 O), In at 2.31 Å (6 O)", "Bader_charge_e": 0.56}]}, "search": "17 relaxations at neighbouring places, 23 NEBs and 28 saddles", "hops": [{"hop": "the proton moves to another O", "saddles_on_the_way": 1, "at_the_highest": "a rearrangement on the way", "H_moves_Å": [2.69], "film's_change": {"furthest_move": "Zn by 0.84 Å", "move_over_0.5_Å": "2 Zn", "bonds_broken": "2 Zn–O", "bonds_made": "2 Zn–O"}, "saddle": {"its_unstable_mode_moves_most": "H", "hydrogen": [{"nearest_O_Å": 0.992, "next_O_Å": 1.85, "between_those_O_Å": 2.71, "nearest_O's_metals": "Zn at 2.01 Å (4 O), Zn at 2.04 Å (5 O), Zn at 2.17 Å (4 O)", "Bader_charge_e": 0.6}], "atoms_within_3.5_Å_of_the_moving_H_xyz": "H 0.00 0.00 0.00; O 0.57 -0.49 0.65; O -0.11 0.52 -1.77; Zn 1.69 -0.83 -1.03; Zn -1.19 -1.50 1.41; Zn 1.98 0.91 1.00; O 0.58 2.32 0.72; O -2.12 0.17 1.59; Zn -1.11 1.88 1.60; In -0.26 2.55 -1.27; O 1.49 -2.79 -0.66; O -1.12 -3.12 0.27; O 3.41 0.06 -0.04", "imaginary_wavenumber_cm⁻¹": 52}, "end": {"hydrogen_is": "a hydroxyl", "hydrogen": [{"nearest_O_Å": 0.971, "next_O_Å": 2.39, "between_those_O_Å": 3.32, "nearest_O's_metals": "Zn at 2.01 Å (4 O), Zn at 2.18 Å (4 O), In at 2.28 Å (6 O)", "Bader_charge_e": 0.57}]}, "end_over_the_start_eV": {"r²SCAN": 0.19, "HSE06": 0.26, "DD-PBE0": 0.26, "HISS": 0.32, "HSE06, relaxed": 0.24}, "barrier_eV": {"r²SCAN": 0.76, "HSE06": 0.77, "DD-PBE0": 0.78, "HISS": 0.88, "HSE06, relaxed": 0.8}, "barrier's_range_across_methods": {"eV": 0.12, "percent_of_their_mean": 15}, "zero-point_change_eV": -0.03, "rates": {"100 °C": {"prefactor_THz": 10.0, "log10_of_the_rate_per_second": {"r²SCAN": 2.8, "HSE06": 2.6, "DD-PBE0": 2.4, "HISS": 1.2, "HSE06, relaxed": 2.2}, "range_in_decades": 1.6, "H's_rate_over_D's": 1.1}, "250 °C": {"prefactor_THz": 8.7, "log10_of_the_rate_per_second": {"r²SCAN": 5.6, "HSE06": 5.5, "DD-PBE0": 5.4, "HISS": 4.5, "HSE06, relaxed": 5.2}, "range_in_decades": 1.2, "H's_rate_over_D's": 1.1}, "400 °C": {"prefactor_THz": 7.9, "log10_of_the_rate_per_second": {"r²SCAN": 7.2, "HSE06": 7.1, "DD-PBE0": 7.0, "HISS": 6.3, "HSE06, relaxed": 6.9}, "range_in_decades": 0.9, "H's_rate_over_D's": 1.1}}}, {"hop": "the proton moves to another O", "saddles_on_the_way": 2, "H_moves_Å": [3.69], "film's_change": {"furthest_move": "Zn by 0.65 Å", "move_over_0.5_Å": "1 Zn", "bonds_broken": "1 In–O and 1 Zn–O", "bonds_made": "1 Zn–O"}, "saddle": {"its_unstable_mode_moves_most": "H", "hydrogen": [{"nearest_O_Å": 1.093, "next_O_Å": 1.42, "between_those_O_Å": 2.44, "nearest_O's_metals": "In at 2.18 Å (6 O), In at 2.19 Å (6 O), In at 2.19 Å (6 O)", "Bader_charge_e": 0.6}], "atoms_within_3.5_Å_of_the_moving_H_xyz": "H 0.00 0.00 0.00; O -0.39 -0.37 -0.95; O -0.02 0.08 1.42; In -2.15 -0.09 0.32; In 1.24 -1.81 -1.10; O 2.45 -1.07 0.45; O -1.71 2.14 0.32; Zn 1.32 -1.25 2.22; O 2.05 0.10 -2.05; In 2.71 1.01 -0.17; In -0.23 2.06 2.09; O 0.72 2.80 -0.97; O -2.11 -2.07 0.99; In -0.36 0.06 -3.10; O 2.05 2.32 1.36; Ga -1.15 3.06 -1.23", "imaginary_wavenumber_cm⁻¹": 446}, "end": {"hydrogen_is": "a hydroxyl", "hydrogen": [{"nearest_O_Å": 0.976, "next_O_Å": 2.25, "between_those_O_Å": 3.18, "nearest_O's_metals": "In at 2.19 Å (5 O), In at 2.21 Å (5 O), In at 2.27 Å (6 O)", "Bader_charge_e": 0.59}]}, "end_over_the_start_eV": {"r²SCAN": 0.68, "HSE06": 0.73, "DD-PBE0": 0.73, "HISS": 0.81, "HSE06, relaxed": 0.73}, "barrier_eV": {"r²SCAN": 0.94, "HSE06": 1.03, "DD-PBE0": 1.05, "HISS": 1.23, "HSE06, relaxed": 1.04}, "barrier's_range_across_methods": {"eV": 0.29, "percent_of_their_mean": 28}, "zero-point_change_eV": -0.13, "rates": {"100 °C": {"prefactor_THz": 360.0, "log10_of_the_rate_per_second": {"r²SCAN": 1.9, "HSE06": 0.6, "DD-PBE0": 0.3, "HISS": -2.0, "HSE06, relaxed": 0.5}, "range_in_decades": 3.9, "H's_rate_over_D's": 2.8}, "250 °C": {"prefactor_THz": 130.0, "log10_of_the_rate_per_second": {"r²SCAN": 5.1, "HSE06": 4.2, "DD-PBE0": 4.0, "HISS": 2.3, "HSE06, relaxed": 4.1}, "range_in_decades": 2.8, "H's_rate_over_D's": 2.2}, "400 °C": {"prefactor_THz": 77.0, "log10_of_the_rate_per_second": {"r²SCAN": 6.9, "HSE06": 6.2, "DD-PBE0": 6.0, "HISS": 4.7, "HSE06, relaxed": 6.1}, "range_in_decades": 2.2, "H's_rate_over_D's": 1.9}}}, {"hop": "the proton moves to another O", "saddles_on_the_way": 1, "H_moves_Å": [2.54], "film's_change": {"furthest_move": "Zn by 0.66 Å", "move_over_0.5_Å": "1 Zn", "bonds_broken": "1 Zn–O", "bonds_made": "1 Zn–O"}, "saddle": {"its_unstable_mode_moves_most": "H", "hydrogen": [{"nearest_O_Å": 1.157, "next_O_Å": 1.35, "between_those_O_Å": 2.43, "nearest_O's_metals": "Ga at 1.96 Å (5 O), In at 2.22 Å (6 O), In at 2.32 Å (6 O)", "Bader_charge_e": 0.61}], "atoms_within_3.5_Å_of_the_moving_H_xyz": "H 0.00 0.00 0.00; O -0.66 -0.74 -0.59; O 0.92 0.98 0.06; In -0.74 1.21 -1.64; Zn 2.57 -0.15 0.64; In 0.65 -2.59 -0.10; O -2.35 1.84 -0.28; Ga -2.12 -1.95 -1.09; O 0.30 -2.39 1.95; O 0.70 0.57 -3.01; Zn 0.41 -0.75 3.08; In 1.03 3.12 0.44; O 2.65 -2.09 0.36; O -0.68 0.79 3.31", "imaginary_wavenumber_cm⁻¹": 1029}, "end": {"hydrogen_is": "a hydroxyl", "hydrogen": [{"nearest_O_Å": 0.975, "next_O_Å": 2.27, "between_those_O_Å": 2.85, "nearest_O's_metals": "Ga at 1.93 Å (4 O), In at 2.24 Å (6 O), In at 2.46 Å (6 O)", "Bader_charge_e": 0.61}]}, "end_over_the_start_eV": {"r²SCAN": 0.14, "HSE06": 0.16, "DD-PBE0": 0.16, "HISS": 0.17, "HSE06, relaxed": 0.17}, "barrier_eV": {"r²SCAN": 0.97, "HSE06": 1.06, "DD-PBE0": 1.09, "HISS": 1.25, "HSE06, relaxed": 1.08}, "barrier's_range_across_methods": {"eV": 0.29, "percent_of_their_mean": 26}, "zero-point_change_eV": -0.17, "rates": {"100 °C": {"prefactor_THz": 2500.0, "log10_of_the_rate_per_second": {"r²SCAN": 2.3, "HSE06": 1.1, "DD-PBE0": 0.7, "HISS": -1.5, "HSE06, relaxed": 0.9}, "range_in_decades": 3.9, "H's_rate_over_D's": 5.5}, "250 °C": {"prefactor_THz": 490.0, "log10_of_the_rate_per_second": {"r²SCAN": 5.4, "HSE06": 4.5, "DD-PBE0": 4.2, "HISS": 2.6, "HSE06, relaxed": 4.3}, "range_in_decades": 2.8, "H's_rate_over_D's": 3.2}, "400 °C": {"prefactor_THz": 220.0, "log10_of_the_rate_per_second": {"r²SCAN": 7.1, "HSE06": 6.4, "DD-PBE0": 6.2, "HISS": 5.0, "HSE06, relaxed": 6.3}, "range_in_decades": 2.1, "H's_rate_over_D's": 2.5}}}]}, {"charge": "−1", "start": {"hydrogen_is": "H on metal", "hydrogen": [{"nearest_O_Å": 2.454, "its_metals": "In at 1.90 Å (6 O), In at 2.01 Å (5 O)", "Bader_charge_e": -0.44}]}, "search": "40 relaxations at neighbouring places, 12 NEBs and 18 saddles", "ionising": "It can give electrons to the conduction band, as it becomes a hydroxyl. In r²SCAN the lowest such way found has its top 0.63 eV over the start. That is only an upper bound, and has no rate, since the band lies well over its true edge at this k-point.", "hops": [{"hop": "H moves among the metals", "saddles_on_the_way": 1, "H_moves_Å": [1.89], "film's_change": {"furthest_move": "Zn by 1.21 Å", "move_over_0.5_Å": "1 Zn and 1 O", "bonds_broken": "1 In–O and 1 Zn–O", "bonds_made": "2 In–O"}, "saddle": {"its_unstable_mode_moves_most": "Zn", "hydrogen": [{"nearest_O_Å": 2.361, "its_metals": "Zn at 2.04 Å (3 O), In at 2.08 Å (6 O)", "Bader_charge_e": -0.47}], "atoms_within_3.5_Å_of_the_moving_H_xyz": "H 0.00 0.00 0.00; Zn 1.76 -1.03 0.09; In 0.73 1.92 -0.33; O 1.88 0.18 -1.42; In -1.15 -0.09 -2.21; O -1.28 -2.04 -1.42; O 1.57 1.66 1.66; O -1.08 2.44 1.01; O -1.10 -0.34 2.64; Zn -0.15 1.36 2.56; O -2.75 0.70 -0.91; O -0.69 2.08 -2.05; Zn -0.08 -1.92 2.34; O 1.96 -1.51 1.95; In -2.96 1.43 1.03", "imaginary_wavenumber_cm⁻¹": 156}, "end": {"hydrogen_is": "H on metal", "hydrogen": [{"nearest_O_Å": 2.468, "its_metals": "Zn at 1.66 Å (3 O), Zn at 1.73 Å (4 O)", "Bader_charge_e": -0.4}]}, "end_over_the_start_eV": {"r²SCAN": 0.14, "HSE06": 0.21, "DD-PBE0": 0.21, "HISS": 0.24}, "barrier_eV": {"r²SCAN": 0.33, "HSE06": 0.38, "DD-PBE0": 0.39, "HISS": 0.47}, "barrier's_range_across_methods": {"eV": 0.14, "percent_of_their_mean": 36}, "zero-point_change_eV": -0.07, "rates": {"100 °C": {"prefactor_THz": 52.0, "log10_of_the_rate_per_second": {"r²SCAN": 9.3, "HSE06": 8.5, "DD-PBE0": 8.4, "HISS": 7.4}, "range_in_decades": 1.9, "H's_rate_over_D's": 1.5}, "250 °C": {"prefactor_THz": 36.0, "log10_of_the_rate_per_second": {"r²SCAN": 10.4, "HSE06": 9.8, "DD-PBE0": 9.8, "HISS": 9.0}, "range_in_decades": 1.4, "H's_rate_over_D's": 1.3}, "400 °C": {"prefactor_THz": 30.0, "log10_of_the_rate_per_second": {"r²SCAN": 11.0, "HSE06": 10.6, "DD-PBE0": 10.5, "HISS": 10.0}, "range_in_decades": 1.1, "H's_rate_over_D's": 1.2}}, "notes": ["At the end, in r²SCAN, the highest filled level lies over the conduction edge or within 0.3 eV of it, so in a larger cell the band may take its electrons."]}, {"hop": "H moves among the metals", "saddles_on_the_way": 2, "H_moves_Å": [3.68], "film's_change": {"furthest_move": "O by 1.33 Å", "move_over_0.5_Å": "5 O, 1 Ga and 1 Zn", "bonds_broken": "5 In–O, 1 Ga–O and 1 Zn–O", "bonds_made": "3 In–O, 1 Ga–O and 3 Zn–O"}, "saddle": {"its_unstable_mode_moves_most": "H", "hydrogen": [{"nearest_O_Å": 2.449, "its_metals": "In at 1.94 Å (5 O), In at 2.43 Å (5 O)", "Bader_charge_e": -0.43}], "atoms_within_3.5_Å_of_the_moving_H_xyz": "H 0.00 0.00 0.00; In -1.57 0.96 0.63; In -0.08 -0.21 -2.42; O -1.91 0.54 -1.43; O 0.06 2.38 0.76; O 0.04 -0.48 2.46; In 1.75 1.85 -0.52; O -0.07 -2.18 -1.66; Zn 0.93 1.25 2.37; O 2.50 0.05 -1.38; O 0.26 1.96 -2.29; Zn 1.05 -2.02 2.15; O 2.61 1.55 1.44; Zn -3.09 -0.96 -0.95", "imaginary_wavenumber_cm⁻¹": 143}, "end": {"hydrogen_is": "H on metal", "hydrogen": [{"nearest_O_Å": 2.393, "its_metals": "Ga at 1.90 Å (5 O), In at 1.96 Å (5 O)", "Bader_charge_e": -0.47}]}, "end_over_the_start_eV": {"r²SCAN": -0.13, "HSE06": -0.11, "DD-PBE0": -0.1, "HISS": -0.05}, "barrier_eV": {"r²SCAN": 0.73, "HSE06": 0.83, "DD-PBE0": 0.86, "HISS": 1.08}, "barrier's_range_across_methods": {"eV": 0.34, "percent_of_their_mean": 39}, "zero-point_change_eV": -0.11, "rates": {"100 °C": {"prefactor_THz": 1100.0, "log10_of_the_rate_per_second": {"r²SCAN": 5.1, "HSE06": 3.8, "DD-PBE0": 3.4, "HISS": 0.5}, "range_in_decades": 4.6, "H's_rate_over_D's": 1.4}, "250 °C": {"prefactor_THz": 660.0, "log10_of_the_rate_per_second": {"r²SCAN": 7.7, "HSE06": 6.8, "DD-PBE0": 6.6, "HISS": 4.4}, "range_in_decades": 3.3, "H's_rate_over_D's": 1.2}, "400 °C": {"prefactor_THz": 540.0, "log10_of_the_rate_per_second": {"r²SCAN": 9.2, "HSE06": 8.5, "DD-PBE0": 8.3, "HISS": 6.7}, "range_in_decades": 2.6, "H's_rate_over_D's": 1.2}}}], "notes": ["At the start, relaxing in HSE06 led to another structure, with a move of 0.5 Å, so that has no value."]}], "note_on_the_runs": "A run of rough relaxations has up to four, with the time of all and the steps of the longest.", "run_times": ["rough r²SCAN relaxations of a search, in our DFT code, 16 runs (162 atoms): 78 to 597 s each on 8 vCPUs (AMD EPYC).", "rough r²SCAN bands, with their saddles and descents, in our DFT code, 35 runs (162 atoms): 164 to 2,014 s each on 8 vCPUs (AMD EPYC).", "r²SCAN saddle search and single point, in our DFT code, 6 runs (162 atoms): 171 to 314 s each on 8 vCPUs (AMD EPYC).", "single points in HSE06, DD-PBE0, HISS, with the search for lower states, in our DFT code, 10 runs (162 atoms): 36 to 54 s each on one H200.", "HSE06 saddle search and single point, in our DFT code, 5 runs (162 atoms): 27 to 43 s each on one H200.", "r²SCAN relaxation and single point, in our DFT code, 5 runs (162 atoms): 204 to 272 s each on 8 vCPUs (AMD EPYC).", "HSE06 relaxation and single point, in our DFT code, 5 runs (162 atoms): 20 to 34 s each on one H200.", "the whole cell's rough r²SCAN force constants, by finite differences, in our DFT code, 7 runs (162 atoms): 156 to 179 s each on one H200."]}